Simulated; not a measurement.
{"formula": "TmScIn2Te4", "space_group": "P2/m", "property": "Bader charges", "method": {"name": "r²SCAN+rVV10, with Bader's analysis of the density", "program": "our DFT code", "known_error": "In our tests on ten compounds of lanthanides with 4f in the core, our DFT code's charge on the lanthanide was 0.03 to 0.08 e higher than VASP's, and no other element's differed by more."}, "notes": ["A Bader charge is not an oxidation state: in a salt it's usually smaller, and in an alloy it also counts how the atoms share the space.", "Our own script averages the atoms' charges, and gives any maximum of the density on a bond between two like atoms of a non-metal or metalloid to those atoms.", "Electrons between the atoms, as in an electride, count as an atom's unless the density has a maximum there.", "The values leave out spin–orbit coupling.", "The remaining notes are on the crystal's structure and ground state.", "Tm is calculated as trivalent, with its 4f electrons held in the core, so their moment and levels are left out. Its PAW file is pslibrary's, regenerated with an added f projector that was set by agreement with VASP.", "The ground state's values with spin–orbit coupling are our DFT code's without it, plus the changes that VASP finds in r²SCAN, since our DFT code can't add it with our PAW files that hold 4f electrons in the core."], "caution": "The crystal's structure or ground state is in some doubt; see the notes after the results.", "values": {"mean_charges_e": {"Tm": 1.75, "Sc": 1.67, "In": 0.57, "Te": -1.14}, "mean_basin_volumes_Å3": {"Tm": 16.5, "Sc": 12.3, "In": 28.6, "Te": 41.0}}, "structure": {"cell": {"a": 7.38, "b": 4.26, "c": 8.32, "beta": 107.16}, "sites": [["Tm", "1a", 0, 0, 0], ["Sc", "1e", 0.5, 0.5, 0], ["In", "1f", 0, 0.5, 0.5], ["In", "1g", 0.5, 0, 0.5], ["Te", "2m", 0.2694, 0, 0.7872], ["Te", "2n", 0.2459, 0.5, 0.2168]], "relaxed_in": "r²SCAN+rVV10", "starting_structure": "a calculated one from the Alexandria database"}, "ground_state": {"method": "r²SCAN+rVV10", "program": "our DFT code", "energy_above_hull_meV_per_atom": 26, "magnetic_order_without_4f_moments": "none"}, "notes_on_the_results": {"notes": ["The remaining notes are on the crystal's structure and ground state.", "The ground state's bands, in r²SCAN+rVV10, touch or overlap only slightly, and that functional can close a real gap."]}, "run_times": {"this_property": ["Our DFT code, r²SCAN+rVV10 single point with Bader charges (8 atoms, 360 k-points): 17 s on 16 vCPUs (Intel Xeon)."]}}